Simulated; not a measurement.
{"formula": "Y4Co", "space_group": "Fdd2", "property": "relaxed structure and formation energy", "method": {"name": "r²SCAN", "program": "dft", "known_error": "On magnetic metals in our tests, it missed measured formation enthalpies by 0.08 eV per atom and volumes by 2% on average. Its competing phases and elements may have used any of our builds. Put on one zero, their energies agreed within 0.13 meV per atom in nine of ten, but about one magnetic run in fifty ended in another state."}, "notes": ["A learned potential took the relaxation's first steps, and DFT finished it. No distortion of lower symmetry was looked for, except any that an order of spins or orbitals brings, so the crystal may be unstable against one.", "The hull is built from a list of measured and predicted phases of these elements, in the same method. Most of those were relaxed by a learned potential and then loosely by DFT, which in a few left the potential's cell as it was.", "In our tests the cohesive energies of 22 transition metals missed by 0.4 eV per atom on average, and a compound carries its elements' errors in proportion.", "The states at the Fermi level are averaged over about 0.1 eV.", "A label such as Y1 counts that element's sites, in the structure's order.", "The formation energy is relative to hcp Y (ferromagnetic in r²SCAN, unlike the real metal; the moments lower that metal by about 40 meV per Y atom) and ferromagnetic fcc Co (lower in r²SCAN than its usual form).", "Our list of phases has no other structure of this formula, so none was compared.", "r²SCAN puts the magnetic metals Cr, Fe and Co too low in energy beside many of their compounds, so one that has been made can seem unstable, most of all where that element is among its competing phases. In our tests, the formation energies of CoSb, Co₂P, Zr₂Co, HfCo₂, FeGe, FeSi and Cr₃Si lay about 0.1 to 0.2 eV per atom above measured ones, but those of Pt's alloys with Cr or Fe (CrPt₃, FePt, FePt₃ and Fe₃Pt) lay about as far below."], "caution": "Some of these results are doubtful; see the notes after them.", "structure": {"cell": {"a": 12.452, "b": 12.87, "c": 7.355}, "sites": [["Y", "16b", 0.1188, 0.1679, 0], ["Y", "16b", 0.1207, 0.1668, 0.5072], ["Co", "8a", 0, 0, 0.5088]], "relaxed_in": "r²SCAN", "before_relaxation": {"source": "a calculated one from the Alexandria database", "space_group": "Fdd2", "cell": {"a": 12.426, "b": 12.916, "c": 7.327}, "sites": [["Y", "16b", 0.1186, 0.1676, 0], ["Y", "16b", 0.1206, 0.1677, 0.5039], ["Co", "8a", 0, 0, 0.5071]]}}, "values": {"formation_energy_eV_per_atom": 0.022, "energy_above_hull_meV_per_atom": 69, "cohesive_energy_eV_per_atom": 4.22, "band_gap_eV": 0.0, "states_at_fermi_level_per_eV_per_atom": 0.93, "unenhanced_sommerfeld_coefficient_mJ_per_K2_per_mol_of_atoms": 2.2, "density_g_per_cm3": 4.67, "volume_Å3_per_atom": 29.47, "magnetic_order": "ferromagnetic", "kind_of_order_is_decided_in_this_method": false, "net_moment_μB_per_formula_unit": 0.83, "dimensions_of_bonding": 3, "is_polar": true, "nearest_neighbours_Å": {"Y–Co": 2.62}, "neighbours": {"Y1": "1 Co at 2.63 Å and 12 Y at 3.62 to 3.89 Å", "Y2": "2 Co at 2.62 and 2.68 Å (132° apart) and 12 Y at 3.62 to 3.87 Å", "Co": "6 Y (2 at 2.62, 2 at 2.63 and 2 at 2.68 Å) [octahedron, angles 86 to 95°]"}, "lowest_mixture_of_other_formulas": [{"formula": "Y", "share_of_atoms": 0.6}, {"formula": "YCo", "space_group": "R-3m", "share_of_atoms": 0.4, "formation_energy_eV_per_atom": -0.116, "structure_is_from": "the Materials Project"}], "energy_above_that_mixture_meV_per_atom": 69}, "notes_on_the_results": {"notes": ["The relaxed crystal is itself among the listed phases, one from Alexandria.", "The magnetic order is undecided, since the lowest states are too close to rank with confidence. DFT often gives a metal weak moments that the real one lacks, so this one's may not be real."]}, "run_times": {"relaxation_and_ground_state": ["The learned potential PET-OMat, first guess at the structure, which DFT may not use (10 atoms): 8 s on 4 vCPUs (AMD EPYC).", "r²SCAN single point, 8 runs (10 atoms): from 16 s (5×5×5 k-mesh, light settings) to 48 s (5×5×5 k-mesh, spin-polarised, light settings) on 4 vCPUs (AMD EPYC), summing to 5.1 min.", "r²SCAN single point, 9 runs (spin-polarised): from 17 s (10 atoms, 5×5×5 k-mesh, light settings) to 5.4 min (20 atoms, 64 k-points, light settings) on 16 vCPUs (AMD EPYC), summing to 16 min.", "r²SCAN relaxation, 2 runs (10 atoms, spin-polarised, 5 steps): 37 s (135 k-points) and 50 s (5×5×5 k-mesh) on 16 vCPUs (AMD EPYC).", "r²SCAN single point with band energies (10 atoms, 7×7×7 k-mesh, bands at 149 k-points, spin-polarised): 61 s on 16 vCPUs (AMD EPYC).", "Together these used 5.2 vCPU-hours."]}}